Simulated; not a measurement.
{"formula": "Co2TiSn", "space_group": "Fm-3m", "property": "relaxed structure and ground state", "method": {"name": "PBE", "program": "VASP 6.6.1", "in_general": "The crystal is relaxed with density functional theory in VASP, a plane-wave PAW code, using PBE, a GGA functional, with spin. DFT starts from a learned potential's guess (PET-MAD or PET-OMat) where that lies near the starting structure, and from the starting structure too where the guess goes far. A few collinear magnetic orders are tried wherever a moment survives, and the relaxation keeps the starting symmetry unless such an order lowers it. All this is at 0 K, for perfectly ordered crystals, without zero-point energy, spin–orbit coupling, a Hubbard U or long-range dispersion forces. VASP gives the energies, forces and stresses, and our own optimiser moves the atoms and the cell, with the stress corrected for the finite cutoff."}, "values": {"volume_Å3_per_atom": 14.12, "density_g_per_cm3": 8.36, "formation_energy_eV_per_atom": -0.368, "band_gap_eV": 0.0, "magnetic_order": "ferromagnetic", "net_spin_moment_μB_per_formula_unit": 2.0, "largest_atomic_spin_moment_μB": 1.07}, "structure": {"cell": {"a": 6.091}, "sites": [["Co", "8c", 0.25, 0.25, 0.25], ["Ti", "4a", 0, 0, 0], ["Sn", "4b", 0.5, 0.5, 0.5]], "relaxed_in": "PBE", "starting_structure": "a measured one from the Crystallography Open Database", "before_relaxation": {"space_group": "Fm-3m", "cell": {"a": 6.076}, "sites": [["Co", "8c", 0.25, 0.25, 0.25], ["Ti", "4a", 0, 0, 0], ["Sn", "4b", 0.5, 0.5, 0.5]]}}, "measured": ["Measured at an unlisted temperature: a = 6.076 Å (Journal of Magnetism and Magnetic Materials 30, 374, 1983; COD 1525529). The relaxed volume is 0.7% larger."], "notes_on_the_results": {"notes": ["Relaxed Co₂TiSn: space group Fm-3m, 4 atoms in the primitive cell, 14.12 Å³ per atom, 8.36 g/cm³", "Neighbours: Co has 4 Sn at 2.64 Å, 4 Ti at 2.64 Å and 6 Co at 3.05 Å. Ti has 8 Co at 2.64 Å and 6 Sn at 3.05 Å. Sn has 8 Co at 2.64 Å and 6 Ti at 3.05 Å.", "Formation energy: −0.368 eV per atom, from ferromagnetic hcp Co (space group P6_3/mmc), hcp Ti (space group P6_3/mmc) and grey Sn (space group Fd-3m).", "Magnetism: ferromagnetic, with a net moment of 2.00 μB per formula unit (μ₀M = 0.413 T). The moments within atomic spheres, whose radii are about 0.4 of each atom's shortest bond and so grow with it, are Co 1.07, Ti −0.04 μB.", "This is the lowest state found from eight collinear starts. On the structure relaxed from parallel spins, rougher runs with fewer k-points give the states these energies in meV per Co, by the share of Co–Co pairs that are opposed: parallel, 0; 1/6 at 3.05 Å, +41; half at 3.05 Å (0.8 μB on Co), +72; 1/3 at 3.05 Å, +75. With each relaxed and with the full k-points, the best other state of short period lies 65 meV per Co higher. An order that turns over less often, as with two layers up and two down, or unevenly, as with one spin in four, lies closer to parallel spins, at +41 meV per Co in the rougher runs, but isn't counted as the best other state. The list leaves out further states, from +90 up.", "Band gap (PBE): none, so it is a metal. Its electrons could fill whole bands, but these overlap the next by at least 0.76 eV. The density of states at the Fermi level, averaged over about 0.1 eV, is 0.27 per eV per atom. Its spin polarisation is 100%, in favour of the majority spin. It is a half-metal: the minority spin has a gap of 0.49 eV, with the Fermi level 0.24 eV above the gap's lower edge."]}, "run_times": {"this_calculation": ["VASP, PBE single point, 10 runs: from 11 s (4 atoms, 432 k-points, light settings) to 1.7 min (8 atoms, 256 k-points, spin-polarised, light settings) on 16 vCPUs, summing to 8.8 min.", "VASP, PBE single point (16 atoms, 128 k-points, spin-polarised, light settings): 3.3 min on 32 vCPUs (Intel Xeon).", "The learned potential PET-OMat, finite-difference Hessian to precondition DFT's relaxation, 4 runs: from 6 s to 11 s (both of those: 8 atoms) on 4 vCPUs (AMD EPYC), summing to 37 s.", "VASP, PBE relaxation, 4 runs (spin-polarised): from 61 s (4 atoms, 7×7×7 k-mesh, 2 steps) to 4.0 min (8 atoms, 392 k-points, 3 steps) on 16 vCPUs, summing to 11 min.", "VASP, PBE single point with band energies (4 atoms, 2,000 k-points, bands at 77 k-points, spin-polarised): 71 s on 16 vCPUs (AMD EPYC).", "Together these used 7.4 vCPU-hours."]}}